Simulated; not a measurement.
{"reaction": "[VO(H₂O)₅]²⁺ + HPO₄²⁻ ⇌ [VO(HPO₄)(H₂O)₄] + H₂O", "what": "Binding of HPO₄²⁻, to give V(IV) with 1 × phosphate, at a net charge of 0", "ligand": {"name": "phosphate", "as_a_neutral_molecule": "H₃PO₄", "SMILES_without_its_movable_protons,_and_with_its_donors_numbered": "[O-:1]P([O-:2])([O-:3])=[O:4]"}, "about": "An equilibrium in water at 25 °C and infinite dilution, of the sort that decides what wet etches, cleans and polishes dissolve and keep in solution. A complex here has one central atom, and is given in its lowest form found, with whatever number of bound waters that has. Ions and ligands are crossed to fill series, so many of these species would really precipitate, polymerise or react further, or form too slowly to be seen, and none of that is considered.", "series": ["Binding of HPO₄²⁻, to give M(IV) with 1 × phosphate, at a net charge of 0", "Binding of L, with a charge of −2, to give V(IV) with 1 × L, at a net charge of 0", "Binding of HPO₄²⁻, to give V(IV) with n × phosphate, at a net charge of +2 − 2n"], "method": {"solvent": "There are two models of the water, both inside a continuum. The fuller one gives each solute 12 explicit outer waters, beyond any that are bound to its centre. The other has no outer waters. The continuum has no hydrogen bonds, and hydrates small or highly charged ions too weakly, so without outer waters a reaction that neutralises charge is often too favourable by many powers of ten.", "structures": "The learned potential OrbMol-v2, with a cheap continuum and corrections from DFT, searched the number of bound waters, the donors, the protons' places, the shape and the conformation. The lowest forms were then relaxed in B3LYP-D4 by PySCF, in C-PCM water with SMD's radii, with def2-SVP on H to F, def2-TZVP on heavier atoms (less the main groups' f functions), and diffuse functions on N, chalcogens and halogens. They were ranked by their free energy in ωB97M-V, the main method, less 8 kJ/mol for each bound water, which is our estimate of its gain from outer waters. The lowest was given outer waters, as were any close second and any likely form with one or two more bound waters, which may last only among outer ones. The lowest of those was then taken, by that method and the potential's vibrations, or by DFT's own where those were in doubt. It's used in every method. The model with no outer waters uses the form from which that cluster was begun, which needn't be its own lowest. Except under its clusters, a species is described below as it is with no outer waters.", "outer_waters": "The learned potential searched about 250 arrangements of the outer waters on that form, and B3LYP-D4 relaxed the whole of the likeliest cluster in which the solute keeps its protons and ligands. Its vibrations are from one-sided differences of DFT's forces, less the potential's estimate of their anharmonic error. A solute X has the chemical potential of X(H₂O)₁₂, less that of (H₂O)₁₂ at a twelfth of the liquid's concentration. One minimum so stands for the liquid's many arrangements. Bound waters may come off as it relaxes, which leaves more than 12 outer ones, and those further ones are subtracted at water's own chemical potential. The solute's conformation isn't searched again among the waters, so it may keep an inner hydrogen bond that they would really open. A free ligand, or an ion with only water's ligands, usually has the mean of two or three independent searches. Any CCSD(T) value with outer waters is ωB97M-V's, plus what CCSD(T) changes in the reaction without them, in which each proton is for this counted as H₃O⁺ less H₂O. There is none if a species has another form among the waters.", "free_energies": "All methods share the terms for nuclear motion: a rigid rotor with B3LYP-D4's unscaled harmonic vibrations, from differences of its forces, with Grimme's free-rotor entropy for modes under about 100 cm⁻¹. Small imaginary wavenumbers, which waters' nearly free turns often give, count as real. The terms include the spin's multiplicity and the symmetry number, which for a complex and its clusters is that of its donors on the nearest ideal polyhedron, halved if it's chiral and its ligand isn't. A linear complex has the whole molecule's, if that is larger. Other forms, conformers and orbital degeneracy aren't counted. Solutes are at 1 mol/L, and water is the pure liquid.", "energies": "Final energies are single points by PySCF, in the def2-TZVPD basis with density fitting, in SMD's continuum of water at 25 °C, with SMD18's radii for Br and I and at least 2 Å for each metal. Elements past Kr have def2's scalar-relativistic core potentials, and there is no other relativity, no spin–orbit coupling and no counterpoise correction. The second continuum is C-PCM, with 1.2 times the van der Waals radii (1.32 Å for H, and at least 2.4 Å for metals) and no surface tensions. The values in a vacuum are on the same structures. There most ions with two or more negative charges don't bind their last electrons, which only the basis holds in. ωB97M-V was repeated in def2-QZVPPD, as a check of the basis. Psi4 repeated ωB97M-V as a second code, with PCMSolver's IEF-PCM on the same spheres, in the median of five tilings. It began from PySCF's orbitals in a small basis, and took from PySCF SMD's surface tensions and any core potentials' integrals. Open shells are unrestricted. Several fillings of the centre's open shell were tried where its levels lie close.", "water": "With outer waters, a water molecule's chemical potential is the step from (H₂O)₁₂ to (H₂O)₁₃, by the means of about 16 searches of each. Without them, it's that of one molecule in the continuum, at 55.34 mol/L.", "properties": "Charges, spins and Wiberg's bond orders are of ωB97M-V's orbitals in SMD, in intrinsic atomic orbitals that are built on the free atoms' Hartree–Fock orbitals. The frontier levels are that calculation's too, where the lowest empty one is often a diffuse state, and the dipole is about the centre of mass.", "tests": "Of 464 species that were searched again with twice the starts, 13 came out over 14 kJ/mol lower with outer waters, which is 2.5 powers of ten in a constant, and 13 as much higher. The largest fall was 25 kJ/mol. Of 925 searches of outer waters on ions that had several, 1 ended over 25 kJ/mol above their middle one, or the lower of two. Such a stray is left out, but wouldn't be noticed in a complex with a ligand, which nearly always has only one. In 189 reactions with no outer waters, ωB97M-V/def2-QZVPPD was 2.9 kJ/mol from the main method on average (4.2% of their free energies' mean size). In 189 reactions with no outer waters, ωB97M-V by Psi4 was 0.9 kJ/mol from the main method on average (1.3% of their free energies' mean size).", "runs": "The runs below include those on rival forms, whose warnings needn't apply to the forms that are used."}, "doubts": ["Some of these results are doubtful; see the notes after them."], "results": [{"model": "with 12 outer waters", "equation": "[VO(H₂O)₅]²⁺ + HPO₄²⁻ ⇌ [VO(HPO₄)(H₂O)₄] + H₂O", "known_error": "Against 553 binding constants that were measured, or follow from measured constants, ωB97M-V's values with 12 outer waters were 2.5 powers of ten off on average (50% of their mean size), with a mean error of +1.8. The other methods' average misses were: PBE0-D3(BJ) 3.3, r²SCAN-D4 2.9, CCSD(T) 2.5 (on 131). Between like-charged cases that differ only in the ion or the ligand, the 2741 changes were off by 67% of their measured mean size, and 92% of the 1754 of a power of ten or more had the right sign. Within one oxidation state, the 2708 changes were off by 67% of their measured mean size, and 92% of the 1736 of a power of ten or more had the right sign. The check of ωB97M-V, whose marks were 2 powers of ten, 50% and 85%, was missed. For the 270 with a ligand that we class, like this one, as binding by one donor, the mean error was +0.3, with a standard deviation of 1.9. For the 77 with this case's charges, the mean error was +2.1, with a standard deviation of 2.1. For the 6 with this ion, the mean error was +0.5, with a standard deviation of 1.4. For the 30 with this ligand, the mean error was −0.5, with a standard deviation of 2.0.", "scatter": "Independent searches of one solute's outer waters scatter by about 6 kJ/mol, which here is a standard deviation of about 1.3 in the value.", "log₁₀ K of binding": {"ωB97M-V": 6.6, "PBE0-D3(BJ)": 8.1, "r²SCAN-D4": 7.2}, "agreement": "The 3 methods agree in sign, and span 1.5, or 23% of ωB97M-V's value. They share the structures and the model of the water, whose errors aren't in that spread."}, {"model": "with no outer waters", "equation": "[VO(H₂O)₅]²⁺ + HPO₄²⁻ ⇌ [VO(HPO₄)(H₂O)₄] + H₂O", "known_error": "Against 553 binding constants that were measured, or follow from measured constants, ωB97M-V's values with no outer waters were 9.3 powers of ten off on average (185% of their mean size), with a mean error of +9.3. The other methods' average misses were: PBE0-D3(BJ) 10.0, r²SCAN-D4 10.1, LC-ωPBE-D3(BJ) 10.4, CCSD(T) 9.1 (on 188). Between like-charged cases that differ only in the ion or the ligand, the 2741 changes were off by 121% of their measured mean size, and 93% of the 1754 of a power of ten or more had the right sign. Within one oxidation state, the 2708 changes were off by 120% of their measured mean size, and 93% of the 1736 of a power of ten or more had the right sign. The check of ωB97M-V, whose marks were 2 powers of ten, 50% and 85%, was missed. For the 270 with a ligand that we class, like this one, as binding by one donor, the mean error was +6.9, with a standard deviation of 5.1. For the 77 with this case's charges, the mean error was +10.2, with a standard deviation of 3.4. For the 6 with this ion, the mean error was +13.8, with a standard deviation of 3.5. For the 30 with this ligand, the mean error was +6.5, with a standard deviation of 3.8.", "log₁₀ K of binding": {"ωB97M-V": 19.8, "PBE0-D3(BJ)": 21.5, "r²SCAN-D4": 22.2, "LC-ωPBE-D3(BJ)": 20.0}, "agreement": "The 4 methods agree in sign, and span 2.4, or 12% of ωB97M-V's value. They share the structures and the model of the water, whose errors aren't in that spread.", "in_another_continuum": {"ωB97M-V in C-PCM": 31.9}, "repeats": {"ωB97M-V": 19.81, "ωB97M-V/def2-QZVPPD": 19.7, "ωB97M-V by Psi4": 19.56}}], "free_energy's_parts_kJ_per_mol": {"ωB97M-V energy in a vacuum": -1859.0, "ωB97M-V SMD solvation": 1719.5, "B3LYP-D4 nuclear motion, with spin and symmetry": 26.4, "total with no outer waters": -113.1, "ωB97M-V change to the model with outer waters": 75.6, "total with 12 outer waters": -37.4}, "species": [{"species": "[VO(H₂O)₅]²⁺", "spin": "doublet", "spins_tried": ["doublet"], "ωB97M-V_⟨S²⟩": 0.769, "coordination_number": 6, "shape": "octahedral", "opposite_each_other": ["H₂O and H₂O", "H₂O and H₂O", "H₂O and O"], "bonds_to_the_centre": [{"donor": "O", "B3LYP-D4_lengths_Å": [1.573], "ωB97M-V_bond_orders": [2.19]}, {"donor": "H₂O", "B3LYP-D4_lengths_Å": [2.045, 2.05, 2.056, 2.06, 2.234], "ωB97M-V_bond_orders": [0.35, 0.34, 0.34, 0.34, 0.18]}], "ωB97M-V_charges_e": {"V": 1.46, "H₂O, on average": 0.19, "O": -0.43}, "ωB97M-V_spin_on_the_centre": 1.16, "most_positive_proton": {"on": "O", "ωB97M-V_charge_e": 0.454, "B3LYP-D4_bond_length_Å": 0.973}, "ωB97M-V_levels_eV": {"highest filled": -10.952, "lowest empty": -0.241}, "ωB97M-V_dipole_D": 12.25, "ωB97M-V_SMD_solvation_energy_kJ_per_mol": -1002.0, "B3LYP-D4_zero_point_energy_kJ_per_mol": 335.9, "symmetry_number": 4, "searched": {"relaxations by the learned potential": 396, "constitutions ranked by DFT": 13, "forms that DFT began to relax": 12}, "other_forms": [{"form": "[VO(H₂O)₄]²⁺", "spin": "doublet", "shape": "square pyramidal", "donors": {"H₂O": 4, "O": 1}, "free_energy_above_it_with_no_outer_waters_kJ_per_mol": {"ωB97M-V": 27.4, "PBE0-D3(BJ)": 23.2, "r²SCAN-D4": 28.2, "LC-ωPBE-D3(BJ)": 22.7}}], "its_clusters_with_outer_waters": [{"hydrogen_bonds_given_to_the_outer_waters": 10, "hydrogen_bonds_taken_from_them": 0, "ωB97M-V_charge_on_them_e": 0.78, "B3LYP-D4_bonds_to_the_centre_Å": {"O": [1.588], "H₂O": [2.02, 2.03, 2.058, 2.071, 2.228]}, "ωB97M-V_chemical_potential_less_that_with_no_outer_waters_kJ_per_mol": -55.7}, {"hydrogen_bonds_given_to_the_outer_waters": 9, "hydrogen_bonds_taken_from_them": 1, "ωB97M-V_charge_on_them_e": 0.7, "B3LYP-D4_bonds_to_the_centre_Å": {"O": [1.583], "H₂O": [2.028, 2.031, 2.039, 2.042, 2.388]}, "ωB97M-V_chemical_potential_less_that_with_no_outer_waters_kJ_per_mol": -37.8}, {"hydrogen_bonds_given_to_the_outer_waters": 10, "hydrogen_bonds_taken_from_them": 2, "ωB97M-V_charge_on_them_e": 0.74, "B3LYP-D4_bonds_to_the_centre_Å": {"O": [1.584], "H₂O": [2.012, 2.02, 2.05, 2.074, 2.325]}, "ωB97M-V_chemical_potential_less_that_with_no_outer_waters_kJ_per_mol": -48.5}]}, {"species": "HPO₄²⁻", "spin": "singlet", "the_ligands'_movable_protons_are_on": {"phosphoryl O": 1}, "most_positive_proton": {"on": "O", "ωB97M-V_charge_e": 0.405, "B3LYP-D4_bond_length_Å": 0.97}, "ωB97M-V_most_negative_donor's_charge_e": -1.22, "ωB97M-V_levels_eV": {"highest filled": -8.876, "lowest empty": 1.12}, "ωB97M-V_dipole_D": 5.08, "ωB97M-V_SMD_solvation_energy_kJ_per_mol": -1017.7, "B3LYP-D4_zero_point_energy_kJ_per_mol": 65.9, "symmetry_number": 1, "searched": {"relaxations by the learned potential": 176, "constitutions ranked by DFT": 1, "forms that DFT began to relax": 3}, "its_clusters_with_outer_waters": [{"hydrogen_bonds_given_to_the_outer_waters": 1, "hydrogen_bonds_taken_from_them": 10, "ωB97M-V_charge_on_them_e": -0.66, "ωB97M-V_chemical_potential_less_that_with_no_outer_waters_kJ_per_mol": -61.8}, {"hydrogen_bonds_given_to_the_outer_waters": 1, "hydrogen_bonds_taken_from_them": 8, "ωB97M-V_charge_on_them_e": -0.56, "ωB97M-V_chemical_potential_less_that_with_no_outer_waters_kJ_per_mol": -60.8}, {"hydrogen_bonds_given_to_the_outer_waters": 1, "hydrogen_bonds_taken_from_them": 10, "ωB97M-V_charge_on_them_e": -0.68, "ωB97M-V_chemical_potential_less_that_with_no_outer_waters_kJ_per_mol": -68.3}]}, {"species": "[VO(HPO₄)(H₂O)₄]", "spin": "doublet", "spins_tried": ["doublet"], "ωB97M-V_⟨S²⟩": 0.765, "coordination_number": 6, "shape": "distorted octahedral", "opposite_each_other": ["H₂O and H₂O", "H₂O and O", "H₂O and phosphoryl O of HPO₄"], "bonds_to_the_centre": [{"donor": "phosphoryl O of HPO₄", "B3LYP-D4_lengths_Å": [1.923], "ωB97M-V_bond_orders": [0.56]}, {"donor": "O", "B3LYP-D4_lengths_Å": [1.588], "ωB97M-V_bond_orders": [2.08]}, {"donor": "H₂O", "B3LYP-D4_lengths_Å": [2.042, 2.106, 2.108, 2.276], "ωB97M-V_bond_orders": [0.37, 0.3, 0.29, 0.17]}], "ωB97M-V_charges_e": {"V": 1.43, "HPO₄": -1.41, "H₂O, on average": 0.13, "O": -0.52}, "ωB97M-V_spin_on_the_centre": 1.11, "the_ligands'_movable_protons_are_on": {"phosphoryl O": 1}, "most_positive_proton": {"on": "O", "ωB97M-V_charge_e": 0.447, "B3LYP-D4_bond_length_Å": 0.972}, "ωB97M-V_levels_eV": {"highest filled": -9.696, "lowest empty": 0.291}, "ωB97M-V_dipole_D": 21.01, "ωB97M-V_SMD_solvation_energy_kJ_per_mol": -269.3, "B3LYP-D4_zero_point_energy_kJ_per_mol": 345.3, "symmetry_number": 1, "searched": {"relaxations by the learned potential": 220, "constitutions ranked by DFT": 32, "forms that DFT began to relax": 9}, "other_forms": [{"form": "[VO(HPO₄)(H₂O)₃]", "spin": "doublet", "shape": "octahedral", "donors": {"phosphoryl O of HPO₄": 2, "H₂O": 3, "O": 1}, "the_ligands'_movable_protons_are_on": {"phosphoryl O": 1}, "free_energy_above_it_with_no_outer_waters_kJ_per_mol": {"ωB97M-V": -2.8, "PBE0-D3(BJ)": -1.1, "r²SCAN-D4": 0.7, "LC-ωPBE-D3(BJ)": -3.7}}, {"form": "[VO(HPO₄)(H₂O)₂]", "spin": "doublet", "shape": "square pyramidal", "donors": {"phosphoryl O of HPO₄": 2, "O": 1, "H₂O": 2}, "the_ligands'_movable_protons_are_on": {"phosphoryl O": 1}, "free_energy_above_it_with_no_outer_waters_kJ_per_mol": {"ωB97M-V": -5.8, "PBE0-D3(BJ)": -10.2, "r²SCAN-D4": -2.4, "LC-ωPBE-D3(BJ)": -12.4}}], "B3LYP-D4_harmonic_wavenumbers_cm⁻¹": "56 67 106 116 133 139 154 164 185 207 219 232 245 260 272 284 298 349 357 377 383 404 417 453 462 485 489 527 570 588 655 675 735 818 915 921 996 1028 1043 1056 1133 1572 1587 1588 1595 2792 3198 3728 3737 3760 3782 3804 3806 3809", "B3LYP-D4_atoms_Å": "V 0.000 0.000 0.000; O -0.246 1.543 1.121; P 0.777 2.673 1.496; O 1.789 2.120 2.474; O 1.332 3.293 0.230; O -0.097 3.829 2.198; O -0.764 -1.181 1.567; O 0.956 -1.674 -0.851; O 1.156 1.163 -1.216; O -1.314 -0.125 -0.883; O 1.837 -0.304 1.309; H 1.330 2.073 -0.791; H -0.389 3.607 3.098; H -1.218 -1.997 1.298; H 1.267 -2.361 -0.237; H -0.077 -1.451 2.201; H 2.675 -0.489 0.859; H 2.009 0.793 -1.495; H 0.439 -2.138 -1.531; H 1.985 0.524 1.847", "forms_compared_with_outer_waters": {"about": "Each is from its own search, and as DFT left it. Their free energies are by ωB97M-V and the learned potential's vibrations, and are unsure by about 10 kJ/mol. ", "forms": [{"form": "[VO(HPO₄)(H₂O)₄]", "spin": "doublet", "shape": "octahedral", "donors": {"phosphoryl O of HPO₄": 1, "H₂O": 4, "O": 1}, "the_ligands'_movable_protons_are_on": {"phosphoryl O": 1}, "free_energy_kJ_per_mol": 0}, {"form": "[VO(HPO₄)(H₂O)₂]", "spin": "doublet", "shape": "square pyramidal", "donors": {"phosphoryl O of HPO₄": 2, "O": 1, "H₂O": 2}, "the_ligands'_movable_protons_are_on": {"phosphoryl O": 1}, "free_energy_kJ_per_mol": 24}]}, "its_clusters_with_outer_waters": [{"hydrogen_bonds_given_to_the_outer_waters": 7, "hydrogen_bonds_taken_from_them": 6, "ωB97M-V_charge_on_them_e": 0.2, "B3LYP-D4_bonds_to_the_centre_Å": {"phosphoryl O of HPO₄": [1.944], "O": [1.595], "H₂O": [2.028, 2.065, 2.069, 2.372]}, "ωB97M-V_chemical_potential_less_that_with_no_outer_waters_kJ_per_mol": -44.3}], "the_first_cluster's_B3LYP-D4_atoms_Å": "V 0.000 0.000 0.000; O -0.423 1.600 1.021; P 0.493 2.637 1.727; O 1.138 1.969 2.942; O 1.494 3.186 0.713; O -0.438 3.821 2.199; O -1.015 -0.996 1.445; O 0.930 -1.728 -0.645; O 1.470 1.104 -0.949; O -1.100 0.004 -1.155; O 1.768 -0.305 1.552; H 1.529 1.990 -0.486; H -0.561 3.923 3.215; H -0.940 -1.992 1.505; H 1.346 -2.289 0.052; H -0.893 -0.628 2.363; H 2.631 -0.141 1.099; H 2.382 0.738 -0.859; H 0.370 -2.346 -1.204; H 1.687 0.416 2.219; O -0.741 4.136 4.722; H -1.172 3.319 5.076; H 0.162 4.171 5.124; O 3.402 2.796 4.040; H 2.563 2.442 3.631; H 3.779 2.054 4.536; O 1.920 -3.021 1.574; H 2.800 -3.420 1.654; H 2.000 -2.090 1.884; O 0.916 5.338 -0.865; H 1.122 4.557 -0.296; H 1.615 5.344 -1.534; O 4.138 2.844 1.246; H 4.130 2.803 2.224; H 3.191 3.035 1.028; O 3.914 0.426 0.060; H 4.158 1.286 0.498; H 4.739 -0.035 -0.150; O -2.918 -2.102 -1.549; H -3.501 -1.940 -2.306; H -2.430 -1.262 -1.419; O -0.571 0.092 3.892; H -0.079 -0.539 4.440; H 0.094 0.782 3.626; O -2.032 1.832 5.487; H -1.553 1.140 4.972; H -1.919 1.578 6.416; O -0.562 -3.405 -2.035; H -0.365 -3.384 -2.984; H -1.471 -3.023 -1.948; O -0.741 -3.636 1.600; H 0.238 -3.630 1.687; H -1.073 -3.995 2.437; O 1.814 4.297 5.774; H 2.450 3.821 5.189; H 2.122 5.216 5.788"}], "notes_on_the_results": {"doubts": ["[VO(H₂O)₅]²⁺: In a cluster with outer waters: It has an imaginary wavenumber of 115i cm⁻¹, which was counted as real, so it may not be a minimum."]}, "run_times": ["a search by a learned potential (OrbMol-v2, with a cheap continuum), with single points by B3LYP-D4 in C-PCM water in PySCF, 4 runs (3 to 20 atoms): 18 to 168 s each on 8 vCPUs (AMD EPYC, Intel Xeon).", "relaxation of the likeliest forms by B3LYP-D4 in C-PCM water, in PySCF, 3 runs (17 atoms): 170 to 589 s each on 8 vCPUs (AMD EPYC).", "a search by a learned potential (OrbMol-v2, with a cheap continuum), with single points and forces by B3LYP-D4 in C-PCM water in PySCF (17 atoms): 227 s on 8 vCPUs (AMD EPYC).", "relaxation of the likeliest forms by B3LYP-D4 in C-PCM water, in PySCF, 2 runs (3 to 6 atoms): 17 to 89 s each on 4 vCPUs (AMD EPYC, Intel Xeon).", "vibrations by B3LYP-D4 in C-PCM water, in PySCF, 2 runs (3 to 6 atoms): 5 to 32 s each on 4 vCPUs (AMD EPYC).", "def2-TZVPD single points in PySCF, in four functionals in SMD water, and in ωB97M-V also in C-PCM and a vacuum, 11 runs (3 to 20 atoms): 11 to 1,337 s each on 4 vCPUs (AMD EPYC, Intel Xeon).", "vibrations by B3LYP-D4 in C-PCM water, in PySCF, 6 runs (14 to 20 atoms): 173 to 880 s each on 16 vCPUs (AMD EPYC, Intel Xeon).", "a search of outer waters by a learned potential (OrbMol-v2, with a cheap continuum), 8 runs (42 to 56 atoms): 477 to 1,381 s each on 32 vCPUs (AMD EPYC, Intel Xeon).", "relaxation with outer waters by B3LYP-D4 in C-PCM water, in PySCF, 7 runs (42 to 53 atoms): 444 to 2,000 s each on 16 vCPUs (AMD EPYC, Intel Xeon).", "vibrations with outer waters by B3LYP-D4 in C-PCM water, in PySCF, 16 runs (42 to 56 atoms): 1,220 to 2,533 s each on 32 vCPUs (AMD EPYC, Intel Xeon).", "def2-TZVPD single points in PySCF, in three functionals in SMD water, 7 runs (42 to 53 atoms): 458 to 1,956 s each on 16 vCPUs (AMD EPYC, Intel Xeon).", "a search by a learned potential (OrbMol-v2, with a cheap continuum), with single points and forces by B3LYP-D4 in C-PCM water in PySCF (20 atoms): 789 s on 16 vCPUs (Intel Xeon).", "relaxation of the likeliest forms by B3LYP-D4 in C-PCM water, in PySCF (20 atoms): 1,508 s on 16 vCPUs (AMD EPYC).", "relaxation with outer waters by B3LYP-D4 in C-PCM water, in PySCF (56 atoms): 2,021 s on 32 vCPUs (Intel Xeon).", "def2-TZVPD single points in PySCF, in three functionals in SMD water (56 atoms): 1,471 s on 32 vCPUs (AMD EPYC).", "ωB97M-V/def2-QZVPPD single point in SMD water, in PySCF, 2 runs (17 to 20 atoms): 340 to 400 s each on 8 vCPUs (AMD EPYC).", "ωB97M-V/def2-QZVPPD single point in SMD water, in PySCF, 2 runs (3 to 6 atoms): 8 to 30 s each on 4 vCPUs (AMD EPYC)."]}